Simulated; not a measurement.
{"formula": "BiCoSeO6", "space_group": "P-31c", "property": "surface energy and band edges", "of": {"face": "(1 0 -1 0)", "termination": "half a plane of Bi2O4, with CoSe at 1.42 Å beneath it as cut"}, "method": {"name": "r²SCAN+U (U = 2.3 eV on Co) on a slab, with HSE06 for the band edges that are marked so", "program": "dft", "known_error": "In our tests on ten faces, ionisation energies were on average 0.4 eV off in HSE06 and 0.8 in r²SCAN, and up to 1.1 and 1.7 too low (MgO), and seven faces' affinities 0.3 and 0.4 eV off on average, and up to 0.9 and 1.2; the surface energy is untested. No slab in those tests had a U."}, "notes": ["The slab has no spin, so any moment that Co would take up at the face is left out.", "The band edges are the crystal's own, and leave out the face's states in the gap.", "The cut leaves half of one plane on each side, and a face that ends in a whole plane can have very different values.", "The cut breaks 8.1 Bi–O (2.36 Å), 4.1 Co–O (1.89 Å) and 4.1 Se–O (1.81 Å) bonds per nm², for the two new faces together.", "With a U, the d or f electrons at a face may have several states, and no other was sought.", "The slab is bare and stoichiometric. A learned potential (PET-OMat) chose its cut and starting positions, from which r²SCAN+U relaxed it, with its middle held. A reconstruction may have been missed.", "The remaining notes are on the crystal's structure and ground state.", "In a compound of low-spin Fe, Co or Ni without moments, the gap in r²SCAN+U can be too wide as well as too narrow.", "With spin–orbit coupling a gap in r²SCAN+U is usually too narrow, so it needn't be nearer the real one than the gap without."], "caution": "Some of these results are doubtful; see the notes after them.", "structure": {"cell": {"a": 4.902, "c": 10.017}, "sites": [["Bi", "2b", 0, 0, 0], ["Co", "2c", "1/3", "2/3", 0.25], ["Se", "2d", "2/3", "1/3", 0.25], ["O", "12i", 0.0131, 0.3821, 0.6477]], "relaxed_in": "r²SCAN+U (U = 2.3 eV on Co)", "starting_structure": "a guess, made by putting other elements into another crystal's structure, and relaxing or resizing it with learned potentials", "slab": {"atoms": 90, "thickness_A": 21.2, "surface_cell": {"a": 4.9, "b": 10.02, "gamma": 90.0}}}, "values": {"surface_energy_J_per_m2": 0.99, "ionisation_energy_eV": 6.64, "electron_affinity_eV": 4.44, "ionisation_energy_hse06_eV": 7.12, "electron_affinity_hse06_eV": 4.07, "gap_at_face_eV": 2.04, "filled_surface_states_above_valence_top_eV": 0.17, "tensile_surface_stress_averaged_over_directions_N_per_m": 0.0, "outer_atoms_move_out_from_slab_middle_A": {"O": {"least": -0.17, "greatest": 0.15}, "Bi": -0.16}}, "ground_state": {"method": "r²SCAN+U", "program": "dft", "energy_above_hull_meV_per_atom": 38, "magnetic_order": "none"}, "notes_on_the_results": {"notes": ["The band edges in HSE06 rest on its gap for the crystal, of 3.05 eV. If this gap lies between the filled and the empty d levels of Co, HSE06 may overstate it, since in pyrite it sets such levels over 1 eV farther apart than GW does (Zhang and Jiang, 2021, Front. Chem. 9, 747972).", "The values leave out spin–orbit coupling, which takes the crystal's gap from 2.20 to 2.01 eV, and can move both band edges.", "Another cut of this face gives 1.16 J/m²."]}, "run_times": {"this_property": ["The learned potential PET-OMat, first guess at the structure, which DFT may not use (18 atoms): 8 s on 4 vCPUs (AMD EPYC).", "The learned potential PET-OMat, screening and relaxations of candidate slabs, 3 runs (at most 128 atoms): from 2.0 min (1 face) to 8.6 min (13 faces) on 16 vCPUs, summing to 13 min.", "r²SCAN+U relaxation in a fixed cell, 8 runs (8 k-points, cell with vacuum): from 31 s (72 atoms, 6 steps) to 1.8 min (72 atoms, 8 steps) on 16 vCPUs, summing to 8.5 min.", "r²SCAN+U single point, 13 runs: from 12 s (54 atoms, 6 k-points, cell with vacuum) to 58 s (108 atoms, 15 k-points, cell with vacuum) on 16 vCPUs, summing to 6.5 min.", "r²SCAN+U single point, 2 runs (18 atoms): 22 s (60 k-points) and 28 s (80 k-points) on 4 vCPUs (Intel Xeon).", "r²SCAN+U single point with band energies, 4 runs (cell with vacuum): from 74 s (90 atoms, 10 k-points, bands at 22 k-points) to 3.0 min (108 atoms, 15 k-points, bands at 29 k-points) on 16 vCPUs, summing to 7.7 min.", "r²SCAN+U single point with band energies (18 atoms, 48 k-points, bands at 1 k-point): 11 s on 4 vCPUs (Intel Xeon).", "HSE06 single point, 5 runs: from 16 s (18 atoms, 48 k-points) to 2.5 min (72 atoms, 6 k-points, cell with vacuum) on 16 vCPUs, summing to 8.3 min.", "Together these used 12 vCPU-hours.", "These runs were for 4 cuts of its faces together."]}}